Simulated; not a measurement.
{"formula": "BiScV2O8", "space_group": "P-3m1", "property": "surface energy and band edges", "of": {"face": "(1 1 -2 1)", "termination": "half a plane of Sc, with O at 0.56 Å beneath it as cut"}, "method": {"name": "r²SCAN on a slab", "program": "dft"}, "notes": ["The cut leaves half of one plane on each side, and a face that ends in a whole plane can have very different values.", "The cut breaks 4.4 Sc–O (2.10 Å), 2.9 Bi–O (2.42 Å) and 2.9 V–O (1.75 Å) bonds per nm², for the two new faces together.", "The slab is bare and stoichiometric. A learned potential (PET-OMat) chose its cut and starting positions, from which r²SCAN relaxed it, with its middle held.", "The values leave out spin–orbit coupling.", "The remaining notes are on the crystal's structure and ground state.", "With spin–orbit coupling a gap in r²SCAN is usually too narrow, so it needn't be nearer the real one than the gap without."], "caution": "Some of these results are doubtful; see the notes after them.", "values": {"surface_energy_J_per_m2": null, "ionisation_energy_eV": null, "electron_affinity_eV": null}, "structure": {"cell": {"a": 5.624, "c": 6.443}, "sites": [["Bi", "1a", 0, 0, 0], ["Sc", "1b", 0, 0, 0.5], ["V", "2d", "1/3", "2/3", 0.2072], ["O", "2d", "1/3", "2/3", 0.9558], ["O", "6i", 0.1615, 0.8385, 0.2845]], "relaxed_in": "r²SCAN", "starting_structure": "a calculated one from the Alexandria database", "slab": {"atoms": 144, "thickness_A": 15.5, "surface_cell": {"a": 8.55, "b": 16.22, "gamma": 81.0}}}, "ground_state": {"method": "r²SCAN", "program": "dft", "energy_above_hull_meV_per_atom": 84, "magnetic_order": "none"}, "notes_on_the_results": {"notes": ["More than 3.5 Å below the face, neighbouring atoms move 0.7 Å against each other as the slab relaxes, so it may no longer be a piece of this crystal. So its figures are unreliable, and none is given as a value.", "The remaining notes are on the crystal's structure and ground state.", "Without spin–orbit coupling, a wide gap in r²SCAN of an oxide of Bi is typically within about 10% of the measured edge of absorption."], "on_the_method": {"known_error": "None applies, since it gives no value."}}, "run_times": {"this_property": ["The learned potential PET-OMat, first guess at the structure, which DFT may not use (12 atoms): 14 s on 4 vCPUs (AMD EPYC).", "The learned potential PET-OMat, screening and relaxations of candidate slabs, 5 runs (at most 128 atoms): from 3.0 min (1 face) to 18 min (12 faces) on 16 vCPUs, summing to 35 min.", "r²SCAN relaxation in a fixed cell, 6 runs (cell with vacuum): from 29 s (48 atoms, 6 k-points, 8 steps) to 3.6 min (96 atoms, 4 k-points, 12 steps) on 16 vCPUs, summing to 8.0 min.", "r²SCAN single point, 12 runs: from 27 s (72 atoms, 12 k-points, cell with vacuum) to 22 min (108 atoms, 40 k-points, cell with vacuum) on 16 vCPUs (Intel Xeon), summing to 47 min.", "r²SCAN single point, 6 runs: from 11 s (12 atoms, 108 k-points) to 47 s (48 atoms, 4 k-points, cell with vacuum) on 4 vCPUs (Intel Xeon), summing to 2.5 min.", "r²SCAN single point with band energies, 3 runs (bands at 17 k-points, cell with vacuum): from 84 s (72 atoms, 12 k-points) to 3.6 min (144 atoms, 6 k-points) on 16 vCPUs (Intel Xeon), summing to 7.0 min.", "r²SCAN single point with band energies, 2 runs (12 atoms, bands at 1 k-point): 8 s (36 k-points) and 9 s (4×4×4 k-mesh) on 4 vCPUs (Intel Xeon).", "HSE06 single point with band energies (12 atoms, 36 k-points, bands at 3 k-points): 19 s on 16 vCPUs (Intel Xeon).", "HSE06 single point (48 atoms, 4 k-points, cell with vacuum): 1.9 min on 16 vCPUs (Intel Xeon).", "Together these used 27 vCPU-hours.", "These runs were for 5 cuts of its faces together."]}}